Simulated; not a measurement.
{"formula": "MoNi12Sn3", "space_group": "P4/mmm", "property": "magnetic ground state among collinear orders", "method": {"name": "r²SCAN", "program": "dft", "known_error": "On metals with no moment on V to Ni or in an f shell in our tests, it told rightly whether a magnet has a net moment or is an antiferromagnet in 4 of 7, gave moments to 7 of 18 that have no magnetic order, and made weak magnets' moments several times too large. Its competing phases and elements may have used any of our builds. Put on one zero, their energies agreed within 0.13 meV per atom in nine of ten, but about one magnetic run in fifty ended in another state."}, "notes": ["The moments are spins alone, and a site's is that within a sphere whose radius is about 0.4 of its atom's shortest bond.", "A label such as Ni3 counts that element's sites, in the structure's order.", "The values with spin–orbit coupling rest on a further run, with no atom moved and the spins started along c. All the others leave it out.", "The polarisation is averaged over about 0.1 eV."], "caution": "Some of these results are doubtful; see the notes after them.", "structure": {"cell": {"a": 3.669, "c": 14.628}, "sites": [["Mo", "1a", 0, 0, 0], ["Ni", "1c", 0.5, 0.5, 0], ["Ni", "1d", 0.5, 0.5, 0.5], ["Ni", "2h", 0.5, 0.5, 0.2445], ["Ni", "4i", 0, 0.5, 0.1169], ["Ni", "4i", 0, 0.5, 0.373], ["Sn", "1b", 0, 0, 0.5], ["Sn", "2g", 0, 0, 0.2484]], "relaxed_in": "r²SCAN", "starting_structure": "a calculated one from the Alexandria database"}, "values": {"magnetic_order": "ferromagnetic", "kind_of_order_is_decided_in_this_method": false, "net_moment_μB_per_formula_unit": 0.67, "magnetisation_T": 0.04, "site_moments_μB": {"Mo": 0.26, "Ni3": 0.03, "Ni4": 0.08}, "spin_polarisation_at_fermi_level_percent": 29, "with_spin_orbit": {"sizes_of_spin_moments_μB": {"Mo": 0.24}, "net_spin_moment_μB_per_formula_unit": 0.55}, "without_it_on_the_same_k_points": {"sizes_of_spin_moments_μB": {"Mo": 0.25}, "net_spin_moment_μB_per_formula_unit": 0.57}, "list_of_orders": [{"order": "parallel spins", "energy_meV_per_magnetic_atom": 0}, {"order": "spins opposed in all of the Mo–Mo pairs at 14.63 Å", "energy_meV_per_magnetic_atom": 2.3}, {"order": "no moments", "energy_meV_per_magnetic_atom": 10.8}]}, "ground_state": {"method": "r²SCAN", "program": "dft", "energy_above_hull_meV_per_atom": 25}, "notes_on_the_results": {"notes": ["By their coarse meshes of k-points, the list's energies can be several meV off.", "The magnetic order is undecided, since the lowest states are too close to rank with confidence. One of them has opposed spins and no net moment, and the values are for another. DFT often gives a metal weak moments that the real one lacks, so this one's may not be real.", "This is the lowest state found from ten collinear starts. The list's distances and energies, per Mo, are from rougher runs with fewer k-points, on the structure relaxed from parallel spins. With the full k-points, and relaxed only where that promised a gain, the best other state lies 1.6 meV per Mo higher."]}}